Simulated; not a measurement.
{"formula": "GaCr5S8", "space_group": "Cm", "property": "piezoelectric response", "method": {"name": "r²SCAN, from the Berry phases and stresses of strained cells, the Born charges and the vibrations at Γ, at 0 K", "program": "dft", "known_error": "In our tests of r²SCAN on three crystals like wurtzite, d₃₃ was 2 to 20% from the measured one, and a soft crystal's coefficients, or those whose electrons' and atoms' parts largely cancel, can be much further off; none of those tests was on a magnet."}, "notes": ["The remaining notes are on the crystal's structure and ground state.", "r²SCAN can choose the wrong magnetic order, or give one to a crystal that really has none."], "caution": "The crystal's structure or ground state is in some doubt; see the notes after the results.", "values": {"largest_longitudinal_e_C_per_m2": null, "largest_longitudinal_d_pC_per_N": null, "largest_shear_d_pC_per_N": null, "size_of_hydrostatic_d_pC_per_N": null, "largest_longitudinal_g_mV_m_per_N": null, "largest_thickness_coupling_k2_percent": null, "largest_shear_thickness_coupling_k2_percent": null, "largest_clamped_film_e31f_C_per_m2": null, "largest_harvesting_figure_GPa": null, "e_C_per_m2": null, "d_pC_per_N": null}, "structure": {"cell": {"a": 17.942, "b": 3.461, "c": 8.553, "beta": 105.23}, "sites": [["Ga", "2a", 0, 0, 0], ["Cr", "2a", 0.1194, 0, 0.4373], ["Cr", "2a", 0.1629, 0, 0.793], ["Cr", "2a", 0.455, 0, 0.4566], ["Cr", "2a", 0.7523, 0, 0.12], ["Cr", "2a", 0.8043, 0, 0.4829], ["S", "2a", 0.0339, 0, 0.6059], ["S", "2a", 0.2219, 0, 0.3024], ["S", "2a", 0.2874, 0, 0.9673], ["S", "2a", 0.3752, 0, 0.6387], ["S", "2a", 0.5442, 0, 0.2832], ["S", "2a", 0.6254, 0, 0.947], ["S", "2a", 0.6985, 0, 0.6174], ["S", "2a", 0.8823, 0, 0.2986]], "relaxed_in": "r²SCAN", "starting_structure": "a guess, made by putting other elements into another crystal's structure, and relaxing or resizing it with learned potentials"}, "ground_state": {"method": "r²SCAN", "program": "dft", "energy_above_hull_meV_per_atom": 65, "magnetic_order": "ferrimagnetic"}, "notes_on_the_results": {"notes": ["No reliable coefficients were found. A vibration at Γ is imaginary, at 50i cm⁻¹, so in r²SCAN the crystal would distort, unless zero-point motion or heat holds it. The response to a strain is given only at a minimum. That vibration's kinetic energy is 88% Ga. Moving the atoms along the vibration at 50i cm⁻¹ would lower the space group to P1.", "The remaining notes are on the crystal's structure and ground state.", "The crystal's relaxation moved far from the starting structure.", "The crystal's relaxation began in space group C2/m with 14 atoms in the primitive cell, and didn't keep that symmetry.", "The crystal lies 65 meV per atom above another structure of this formula, one built by analogy with a form of CuGaCr₄S₈, in space group F-43m.", "Without a U, the gap in r²SCAN of a compound with moments on an open d shell can be several times too narrow."]}, "run_times": {"this_property": ["r²SCAN finite-difference Γ-point phonons with their ground state (14 atoms, 96 k-points, spin-polarised): 17 min on 16 vCPUs (Intel Xeon).", "r²SCAN single point with Berry-phase polarisation, 57 runs (14 atoms, 605 k-points, spin-polarised): 52 s to 4.3 min each on 16 vCPUs, summing to 1.7 h.", "HSE06 single point (14 atoms, 40 k-points, spin-polarised): 2.3 min on 16 vCPUs (Intel Xeon).", "HSE06 DFPT permittivity and Born charges with their ground state (14 atoms, 40 k-points, further k-points of its own for the field's response, spin-polarised): 17 min on 32 vCPUs (Intel Xeon).", "Together these used 42 vCPU-hours."]}}